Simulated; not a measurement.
{"formula": "MgP2O6", "space_group": "C2/c", "property": "point defect", "of": {"defect": "F on O's site", "site": ["O", "8f", 0.0289, 0.3809, 0.4033]}, "method": {"name": "HSE06 supercell at one k-point, with the atoms held where r²SCAN left them after a search in PBEsol, and corrected for its size", "program": "VASP 6.6.1, with our DFT code for the band gap and the permittivities, and pydefect 0.10.1 for the correction", "known_error": "Twenty donors' levels were 0.13 eV from measured ones on average, but the eight deeper than 0.1 eV were 0.3 off and the worst 1.2."}, "notes": ["Only the nearest neighbours are listed, so longer bonds may be left out.", "The remaining notes are on the crystal's structure and ground state.", "The gap in r²SCAN is typically 20 to 30% too narrow, by our tests."], "caution": "Some of these results are doubtful; see the notes after them.", "values": {"host_band_gap_eV": 7.74, "stable_charges": [1, -1], "transition_levels": [{"charges": "+1/-1", "above_valence_band_eV": 5.0, "below_conduction_band_eV": 2.74}]}, "structure": {"cell": {"a": 11.749, "b": 8.261, "c": 9.982, "beta": 119.04}, "sites": [["Mg", "4c", 0.25, 0.25, 0], ["Mg", "4e", 0, 0.5526, 0.25], ["P", "8f", 0.0088, 0.2383, 0.4768], ["P", "8f", 0.1972, 0.0096, 0.6967], ["O", "8f", 0.0289, 0.3809, 0.4033], ["O", "8f", 0.0493, 0.2588, 0.9185], ["O", "8f", 0.0759, 0.1072, 0.1517], ["O", "8f", 0.1444, 0.146, 0.5665], ["O", "8f", 0.2016, 0.4191, 0.8246], ["O", "8f", 0.2333, 0.0795, 0.8474]], "relaxed_in": "r²SCAN", "starting_structure": "a calculated one from the Materials Project"}, "ground_state": {"method": "r²SCAN", "program": "our DFT code", "energy_above_hull_meV_per_atom": 0, "magnetic_order": "none"}, "notes_on_the_results": {"notes": ["Charges from +1 to −1 were calculated, in a supercell of 108 atoms whose images lie 10.0 Å apart. There, at one mean-value k-point, away from Γ, VASP relaxed twelve defect structures with PBEsol, and then, with r²SCAN, the best at each charge that the defect held. A relaxation stops, often at its first step in the second functional, once it is predicted to gain under 4 meV more in the first or 8 meV in the second, and that gain is counted. One that runs out of steps may have up to 50 meV left. The size correction (after Kumagai and Oba) uses a static permittivity of 4.6 to 6.0 by axis. Of three sites it is on the one that is lowest at a charge of +1, by 0.42 and 1.42 eV in PBEsol. Its other charges were started only there, and on another site its levels may differ. Of the six sites that O has, only three were calculated.", "VASP then ran HSE06 on three of the defect's structures and on the perfect cell, with the atoms held. Those are the states that were stable in r²SCAN or might become so, and the hybrid hasn't tested any other charge. The valence-band top is the perfect cell's highest level, moved by r²SCAN's step from its k-point to the true top, and the gap of 7.7 eV is HSE06's by our DFT code.", "As the Fermi level rises through the gap, the defect's charge goes from +1 to −1. (+1/−1) lies 5.00 eV above the valence-band top and 2.74 eV below the conduction-band bottom. It takes more than one electron at once (negative U), and there the charge 0 lies 0.36 eV higher.", "Counting from the valence-band top, the study from r²SCAN's energies, in the same gap, has (+1/−1) at 4.94 eV.", "At a charge of +1, it has 1 P at 1.54 Å, where O had 1 P at 1.47 Å and 1 Mg at 1.99 Å (of which 1 Mg is now 2.37 Å away). At a charge of −1, it has 1 P at 1.93 Å and 1 Mg at 1.97 Å, where O had 1 P at 1.47 Å and 1 Mg at 1.99 Å, and lies 0.9 Å off the site.", "HSE06 often makes so wide a gap too narrow, by a few tenths of an eV or, in the widest, by over 2 eV, so levels may lie further from one edge or both than is given, and one just inside the true gap may be missed.", "Another form of this crystal is 2 meV per atom lower, so this one may be unstable to a distortion that this supercell can't hold."]}, "run_times": {"this_property": ["Our DFT code, r²SCAN single point (36 atoms, 30 k-points): 37 s on 4 vCPUs (AMD EPYC).", "Our DFT code, HSE06 single point with band energies (36 atoms, 16 k-points, bands at 1 k-point): 1.8 min on 16 vCPUs (AMD EPYC).", "Our DFT code, r²SCAN single point with band energies (36 atoms, 48 k-points, bands at 4 k-points): 10 s on 16 vCPUs (AMD EPYC).", "Our DFT code, r²SCAN DFPT Γ-point phonons, permittivity and Born charges with their ground state (36 atoms, 30 k-points, further k-points of its own for the field's response): 94 s on 16 vCPUs (AMD EPYC).", "pydefect, finite-size charge corrections, 13 runs: 2 to 3 s each on 4 vCPUs, summing to 33 s.", "Its runs, timed or not, include those on the perfect crystal, and the semilocal search for the defect's structures."]}}